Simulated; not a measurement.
{"formula": "SrRh6P4", "space_group": "P-6m2", "property": "electric field gradients and quadrupole couplings", "method": {"name": "r²SCAN", "program": "dft", "known_error": "In our tests on 74 crystals, 83 quadrupole couplings of various elements lay typically 10% from the measured ones, and within 25% four times in five, though small ones can be far off."}, "notes": ["The gradients are for atoms at rest. Vzz is the tensor's principal value of largest size. A coupling is the size of eQVzz/h, for the isotope's tabulated quadrupole moment Q (Stone, IAEA, INDC(NDS)-0833, 2021). A site's number counts its element's sites in the structure's order."], "caution": "Some of these results are doubtful; see the notes after them.", "values": {"sites": {"Sr": {"Vzz_1e21_V_per_m2": -2.27, "asymmetry": 0.0, "Vzz_axis": "along c", "isotope": "87Sr", "quadrupole_coupling_size_MHz": 16.7, "highest_NQR_line_MHz": 2.78}, "Rh1": {"Vzz_1e21_V_per_m2": -1.3, "asymmetry": 0.17}, "Rh2": {"Vzz_1e21_V_per_m2": 3.14, "asymmetry": 0.46}, "P1": {"Vzz_1e21_V_per_m2": -0.51, "asymmetry": 0.0}, "P2": {"Vzz_1e21_V_per_m2": 1.89, "asymmetry": 0.96}}}, "structure": {"cell": {"a": 7.013, "c": 3.722}, "sites": [["Sr", "1a", 0, 0, 0], ["Rh", "3j", 0.5336, 0.4664, 0], ["Rh", "3k", 0.2011, 0.7989, 0.5], ["P", "1c", "1/3", "2/3", 0], ["P", "3k", 0.8086, 0.1914, 0.5]], "relaxed_in": "r²SCAN", "starting_structure": "a calculated one from the Open Quantum Materials Database"}, "ground_state": {"method": "r²SCAN", "program": "dft", "energy_above_hull_meV_per_atom": 102, "magnetic_order": "none"}, "notes_on_the_results": {"notes": ["At Rh1, Rh2, P1 and P2, a coarser mesh of k-points may change the gradient by up to a quarter, or by 0.04 × 10²¹ V/m² where it is small.", "Where the asymmetry is near 1, Vzz's sign and axis say little."]}, "run_times": {"this_property": ["r²SCAN single point with electric field gradients, 2 runs (11 atoms): 30 s (637 k-points) and 52 s (1,377 k-points) on 4 vCPUs (Intel Xeon)."]}}